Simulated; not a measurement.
{"formula": "KGeO(PO4)", "space_group": "Pna2_1", "property": "point defect", "of": {"defect": "Ba on K's site", "site": ["K", "4a", 0.1087, 0.1889, 0]}, "method": {"name": "HSE06 supercell at one k-point, with the atoms held where r²SCAN left them after a search in PBEsol, and corrected for its size", "program": "VASP 6.6.1, with our DFT code for the band gap and the permittivities, and pydefect 0.10.1 for the correction"}, "notes": ["Charges from +1 to −1 were calculated, in a supercell of 128 atoms whose images lie 11.9 Å apart. There, at one mean-value k-point, away from Γ, VASP relaxed twelve defect structures with PBEsol, and then, with r²SCAN, the best at each charge that the defect held. A relaxation stops, often at its first step in the second functional, once it is predicted to gain under 4 meV more in the first or 8 meV in the second, and that gain is counted. One that runs out of steps may have up to 50 meV left. The size correction (after Kumagai and Oba) uses a static permittivity of 7.8 to 8.9 by axis. Of two sites it is on the one that is lowest at a charge of +1, by 0.09 eV in PBEsol. Its other charges were started only there, and on another site its levels may differ.", "This Ba has its usual valence at a charge of +1, so at −1 the last electrons may be trapped on the host's atoms beside it. Only the nearest neighbours are listed, so longer bonds may be left out.", "The remaining notes are on the crystal's structure and ground state.", "The gap in r²SCAN is typically 20 to 30% too narrow, by our tests."], "caution": "Some of these results are doubtful; see the notes after them.", "values": {"host_band_gap_eV": 5.64, "stable_charges": null, "transition_levels": [{"charges": "+1/-1", "above_valence_band_eV": null, "below_conduction_band_eV": null}]}, "structure": {"cell": {"a": 12.619, "b": 6.305, "c": 10.069}, "sites": [["K", "4a", 0.1087, 0.1889, 0], ["K", "4a", 0.1192, 0.779, 0.253], ["Ge", "4a", 0.1294, 0.498, 0.5641], ["Ge", "4a", 0.2489, 0.754, 0.8131], ["P", "4a", 0.0024, 0.6668, 0.8144], ["P", "4a", 0.1799, 0.0037, 0.5623], ["O", "4a", 0.0141, 0.4831, 0.4336], ["O", "4a", 0.0172, 0.5262, 0.6899], ["O", "4a", 0.0986, 0.812, 0.837], ["O", "4a", 0.0957, 0.1933, 0.2912], ["O", "4a", 0.1098, 0.1961, 0.5934], ["O", "4a", 0.109, 0.8115, 0.5323], ["O", "4a", 0.2235, 0.4668, 0.4302], ["O", "4a", 0.2298, 0.5465, 0.6881], ["O", "4a", 0.243, 0.46, 0.1773], ["O", "4a", 0.2456, 0.5413, 0.9432]], "relaxed_in": "r²SCAN", "starting_structure": "a measured one from the Crystallography Open Database"}, "ground_state": {"method": "r²SCAN", "program": "our DFT code", "energy_above_hull_meV_per_atom": 0, "magnetic_order": "none"}, "notes_on_the_results": {"notes": ["VASP then ran HSE06 on three of the defect's structures and on the perfect cell, with the atoms held. Those are the states that were stable in r²SCAN or might become so, and the hybrid hasn't tested any other charge. The valence-band top is the perfect cell's highest level, moved by r²SCAN's step from its k-point to the true top, and the gap of 5.6 eV is HSE06's by our DFT code.", "As the Fermi level rises through the gap, the defect's charge seems to go from +1 to −1. (+1/−1) isn't settled: at a charge of 0, the study in r²SCAN, with self-interaction taken out, traps its electron, and the hybrid binds it less than that study does, and by under 0.6 eV if at all, on a structure from that study. Whatever that state's energy, the charges +1 and −1 cross 4.94 eV above the valence-band top and 0.70 eV below the conduction-band bottom, so the donor level is at least that deep. The charge of −1 may not be stable at all, since the state at a charge of 0 may lie lower.", "Counting from the valence-band top, the study from r²SCAN's energies, in the same gap, has (+1/0) at 4.60 eV; (0/−1) unsettled at 5.27 eV. That study's energy at a charge of 0 isn't plain r²SCAN's, whose self-interaction tends to spread a carrier. The trapped electron's energy is taken from its orbital, as calculated in the same structure without that carrier. Not all of that study's levels are settled.", "At a charge of +1, it has 9 O at 2.63 to 3.01 Å, where K had 9 O at 2.63 to 3.07 Å. At a charge of −1, it has 9 O at 2.49 to 3.13 Å, where K had 9 O at 2.63 to 3.07 Å, and one O atom has moved 0.9 Å away from the defect's site.", "With self-interaction taken out, the study in r²SCAN traps an electron 1.04 eV from the conduction-band bottom, at a charge of 0. Methods can differ by half an eV or more on such a carrier, even on one structure.", "At a charge of −1 the extra electrons spread widely from each of the search's usual starting structures that settled in PBEsol, whose conduction band lies too low. So four distorted starting structures were relaxed again at a k-point where that band lies 0.55 eV higher. The lowest structure that kept those electrons localised was relaxed in r²SCAN at the usual k-point, and kept them there too.", "These further numbers aren't settled. A state at a charge of 0 isn't counted, since a carrier is bound less than in r²SCAN with its self-interaction taken out. If it is counted, then by HSE06's own states, at +1, 0 and −1, the metastable (+1/0) lies 0.31 eV below the conduction-band bottom.", "HSE06 often makes so wide a gap too narrow, by a few tenths of an eV or, in the widest, by over 2 eV, so levels may lie further from one edge or both than is given, and one just inside the true gap may be missed."], "on_the_method": {"known_error": "Twenty donors' levels were 0.13 eV from measured ones on average, but the eight deeper than 0.1 eV were 0.3 off and the worst 1.2."}}, "run_times": {"this_property": ["Our DFT code, r²SCAN single point (64 atoms, 12 k-points): 59 s on 4 vCPUs (Intel Xeon).", "Our DFT code, HSE06 single point (64 atoms, 12 k-points): 2.4 min on 32 vCPUs (AMD EPYC).", "Our DFT code, r²SCAN single point with band energies (64 atoms, 45 k-points, bands at 4 k-points): 45 s on 16 vCPUs (Intel Xeon).", "Our DFT code, r²SCAN DFPT Γ-point phonons, permittivity and Born charges with their ground state (64 atoms, 12 k-points, further k-points of its own for the field's response): 5.9 min on 16 vCPUs (Intel Xeon).", "pydefect, finite-size charge corrections, 22 runs: 2 to 5 s each on 4 vCPUs (AMD EPYC), summing to 60 s.", "Its runs, timed or not, include those on the perfect crystal, and the semilocal search for the defect's structures."]}}